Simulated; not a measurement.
{"formula": "Nb3Cr3N", "space_group": "Fd-3m", "property": "surface energy and work function", "of": {"face": "(1 0 0)", "termination": "half a plane of Cr2N2, with 2 Cr at 0.53 Å beneath it as cut"}, "method": {"name": "r²SCAN on a slab", "program": "dft", "known_error": "In our r²SCAN tests on four faces of Fe and Ni, work functions were 0.25 to 1.0 eV too low, and Fe's mean surface energy matched measurement; other magnets' are untested."}, "notes": ["Those differ slightly, which adds to the error of any difference between the runs, and can by itself fail a check.", "The surface stress is rough: in our test on one face of a metal, it went from 0.8 to 1.9 N/m with the mesh and the thickness.", "The moments are sizes, for each element's outermost atoms, however deep those lie. Each is within a sphere whose radius is about 0.4 of its atom's shortest bond, so a change in that bond at the face changes the value by that alone.", "The cut leaves half of one plane on each side, and a face that ends in a whole plane can have very different values.", "The cut breaks 27.4 Nb–Cr (2.78 to 2.92 Å), 18.3 Nb–Nb (3.01 to 3.12 Å), 9.1 Cr–Cr (2.45 Å) and 9.1 Nb–N (2.17 Å) bonds per nm², for the two new faces together.", "The slab is bare and stoichiometric. A learned potential (PET-OMat) chose its cut and starting positions, from which r²SCAN relaxed it. A reconstruction may have been missed, and no other thickness was tried.", "The remaining notes are on the crystal's structure and ground state.", "r²SCAN can give a metal moments that are too large, or that the real one lacks, and can choose the wrong order.", "r²SCAN puts the magnetic metals Cr, Fe and Co too low in energy beside many of their compounds, so this crystal's energy above the hull may be too high."], "caution": "Some of these results are doubtful; see the notes after them.", "structure": {"origin_choice": 2, "cell": {"a": 11.461}, "sites": [["Nb", "48f", 0.4326, 0.125, 0.125], ["Cr", "16c", 0, 0, 0], ["Cr", "32e", 0.2039, 0.2039, 0.2039], ["N", "16d", 0.5, 0.5, 0.5]], "relaxed_in": "r²SCAN", "starting_structure": "a calculated one from the Materials Project", "slab": {"atoms": 56, "thickness_A": 11.5, "surface_cell": {"a": 8.1, "b": 8.1, "gamma": 90.0}}}, "values": {"surface_energy_J_per_m2": 2.73, "work_function_eV": 4.12, "tensile_surface_stress_averaged_over_directions_N_per_m": 0.2, "outer_atoms_move_out_from_slab_middle_A": {"Cr": -0.09, "N": -0.27}, "moment_within_spheres_of_topmost_atoms_μB": {"Cr": 3.46}, "their_moment_within_spheres_in_the_crystal_μB": {"Cr": 1.08}}, "ground_state": {"method": "r²SCAN", "program": "dft", "energy_above_hull_meV_per_atom": 107, "magnetic_order": "ferrimagnetic"}, "notes_on_the_results": {"notes": ["The slab was started in the crystal's magnetic order, and no other was tried, but the spins of some Cr atoms near a face turned over.", "Another cut of this face gives 2.78 J/m², as the mean of its two sides."]}, "run_times": {"this_property": ["The learned potential PET-OMat, first guess at the structure, which DFT may not use (28 atoms): 6 s on 4 vCPUs (AMD EPYC).", "The learned potential PET-OMat, screening and relaxations of candidate slabs, 4 runs: from 64 s (at most 96 atoms, 1 face) to 2.3 min (at most 113 atoms, 2 faces) on 16 vCPUs, summing to 6.5 min.", "r²SCAN relaxation in a fixed cell (56 atoms, 25 k-points, spin-polarised, cell with vacuum, 8 steps): 32 min on 16 vCPUs (AMD EPYC).", "r²SCAN single point (56 atoms, 49 k-points, spin-polarised, cell with vacuum): 10 min on 16 vCPUs (AMD EPYC).", "r²SCAN single point, 2 runs (28 atoms, spin-polarised): 2.5 min (490 k-points) and 4.6 min (560 k-points) on 16 vCPUs (AMD EPYC).", "r²SCAN relaxation in a fixed cell, 4 runs (spin-polarised, cell with vacuum): from 8.0 min (56 atoms, 25 k-points, 9 steps) to 46 min (84 atoms, 20 k-points, 8 steps) on 16 vCPUs (Intel Xeon), summing to 81 min.", "r²SCAN single point, 5 runs (spin-polarised): from 4.2 min (56 atoms, 49 k-points, cell with vacuum) to 19 min (84 atoms, 35 k-points, cell with vacuum) on 16 vCPUs (Intel Xeon), summing to 43 min.", "Together these used 48 vCPU-hours.", "These runs were for 5 cuts of its faces together."]}}